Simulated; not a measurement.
{"formula": "SrAl2S4", "space_group": "Fddd", "property": "point defect", "of": {"defect": "Eu on Sr's site", "site": ["Sr", "8a", 0.125, 0.125, 0.125]}, "method": {"name": "r²SCAN supercell at one k-point, searched from several starting structures in PBEsol, corrected for its size, and set against HSE06's band edges", "program": "VASP 6.6.1, with our DFT code for the band edges and the permittivity, and pydefect 0.10.1 for the correction", "known_error": "Levels of a 4f shell weren't checked against measurement, but in r²SCAN Eu's lay 1.1 and 2.9 eV nearer the valence band, in two crystals, than an empirical model of spectra puts them; formation energies were 0.5 eV off for Schottky and Frenkel pairs, nearly all in halides, and a like calculation of neutral oxygen vacancies was 0.8 eV off."}, "notes": ["Where Eu has a partly filled d or f shell, its levels are less sure, since r²SCAN misplaces such a shell. Spin–orbit coupling is left out, though it is strong in the f shell of Eu.", "The remaining notes are on the crystal's structure and ground state.", "The gap in r²SCAN is typically 20 to 30% too narrow, by our tests."], "values": {"host_band_gap_eV": 4.81, "stable_charges": [1, 0], "transition_levels": [{"charges": "+1/0", "above_valence_band_eV": 1.15, "below_conduction_band_eV": 3.66}], "formation_energy_with_fermi_level_at_valence_band_top_eV": {"+1": -1.23, "0": -0.08, "-1": 5.08}, "formation_energy_with_fermi_level_in_mid_gap_eV": -0.08, "growth_for_these_energies": {"favours_the_defect": "most", "chemical_potentials_from_elements_at_0_K_eV": {"Eu": -2.67, "Sr": -2.96}, "in_equilibrium_with": ["solid EuAl₂S₄ from the Materials Project"]}, "unpaired_electrons": {"+1": 6, "0": 7}, "capture_of_a_carrier": {"charge_before": 1, "captures": "electron", "zero_phonon_line_eV": 3.66, "relaxation_energy_eV": 0.28, "mean_phonon_energy_meV": 36, "huang_rhys_factor": 7.8, "classical_barrier_to_nonradiative_capture_eV": 10.02, "emission_peak_if_radiative_eV": 3.38, "emission_width_at_300_K_eV": 0.31}}, "structure": {"origin_choice": 2, "cell": {"a": 12.174, "b": 20.55, "c": 21.04}, "sites": [["Sr", "8a", 0.125, 0.125, 0.125], ["Sr", "8b", 0.125, 0.125, 0.625], ["Sr", "16g", 0.125, 0.125, 0.3736], ["Al", "32h", 0.084, 0.303, 0.2499], ["Al", "32h", 0.1219, 0.2627, 0.7504], ["S", "32h", 0.0007, 0, 0.9189], ["S", "32h", 0.0009, 0.2503, 0.6693], ["S", "32h", 0.0097, 0.3459, 0.4992], ["S", "32h", 0.014, 0.0747, 0.7507]], "relaxed_in": "r²SCAN", "starting_structure": "a calculated one from the Materials Project"}, "ground_state": {"method": "r²SCAN", "program": "our DFT code", "energy_above_hull_meV_per_atom": 0, "magnetic_order": "none"}, "notes_on_the_results": {"notes": ["Charges from +3 to −1 were calculated, in a supercell of 56 atoms whose images lie 11.9 Å apart. There, at one mean-value k-point, away from Γ, VASP relaxed 19 defect structures with PBEsol, and then, with r²SCAN, the best at each charge that the defect held. A relaxation stops, often at its first step in the second functional, once it is predicted to gain under 4 meV more in the first or 8 meV in the second, and that gain is counted. One that runs out of steps may have up to 50 meV left. The size correction (after Kumagai and Oba) uses a static permittivity of 7.4 to 8.2 by axis. Of three sites it is on the one that is lowest at a charge of +1, by 0.01 and 0.04 eV in PBEsol. Its other charges were started only there, and on another site its levels may differ.", "Aligned by the mean electrostatic potential, HSE06's valence-band top lies 0.44 eV below r²SCAN's, and its conduction-band bottom 0.21 eV above r²SCAN's, whose gap is 4.16 eV with the supercell's settings. Unless it is said below, a deep level stays put while those edges move, so its depth changes by that edge's shift.", "No negative state was found to be stable in the gap (though the crossing (0/−1) lies only 0.35 eV inside the conduction band).", "At a charge of +1, with six unpaired electrons and 95% of the atoms' spin on one Eu, it has 8 S at 3.04 Å, where Sr had 8 S at 3.14 Å. At a charge of 0, with seven unpaired electrons and 99% of the atoms' spin on one Eu, it has 8 S at 3.12 Å, where Sr had 8 S at 3.14 Å.", "At a charge of +1 the defect can capture an electron from the conduction-band bottom, which frees 3.66 eV. The atoms then move, by 1.5 amu^½ Å in mass-weighted distance, and give 0.28 eV to phonons, so the emission peaks at 3.38 eV. Of that relaxation, 0.17 eV is the correction for the cell's size, mostly for the ions' polarisation beyond it. The motion and its forces are only those within the cell. By the forces that set off that motion, the phonons' mean energy is 36 meV, and so the Huang–Rhys factor is 7.8. That makes the band 0.24 eV wide at half its height in the cold, and 0.31 eV at 300 K. The two states' parabolas cross 10.0 eV up, which is the classical barrier to capture without light. Any error in HSE06's gap passes into these energies. Stiff modes rule the phonons' mean energy, so the Huang–Rhys factor is a lower bound. This isn't the light of a transition within Eu's own d or f shells, which wasn't calculated. In our tests in GaN, this method's emission peaks were 0.15 to 0.9 eV too low.", "With the Fermi level less than 1.23 eV above the valence-band top its energy is below zero, so it would form until it had pushed the Fermi level back. When neutral it costs about nothing, so it mixes freely with the host.", "At a charge of −1, where it isn't stable, the last carriers may be the band's own, which only so small a cell holds near the defect. Each charge's spin was set by Hund's rule. Only the nearest neighbours are listed, so longer bonds may be left out. HSE06 often makes so wide a gap too narrow, by a few tenths of an eV or, in the widest, by over 2 eV, so levels may lie further from one edge or both than is given, and one just inside the true gap may be missed. The edges' error also passes into the formation energies of charged states, and of those with a shallow or localised carrier."]}, "run_times": {"this_property": ["Our DFT code, r²SCAN single point (56 atoms, 2×2×2 k-mesh): 31 s on 4 vCPUs (AMD EPYC).", "Our DFT code, HSE06 single point with band energies (56 atoms, 4 k-points, bands at 1 k-point): 3.6 min on 32 vCPUs (AMD EPYC).", "Our DFT code, r²SCAN single point with band energies (56 atoms, 3×3×3 k-mesh, bands at 4 k-points): 23 s on 16 vCPUs (AMD EPYC).", "Our DFT code, r²SCAN DFPT Γ-point phonons, permittivity and Born charges with their ground state (56 atoms, 2×2×2 k-mesh, further k-points of its own for the field's response): 3.5 min on 16 vCPUs (AMD EPYC).", "pydefect, finite-size charge corrections, 20 runs: 2 s each on 4 vCPUs, summing to 40 s.", "Its runs, timed or not, include those on the perfect crystal, and any on an element, but not those behind its hull of competing phases."]}}